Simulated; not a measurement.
{"formula": "C8H6BrCl3O", "space_group": "P-1", "property": "refractive index and optical absorption", "method": {"name": "r²SCAN+rVV10 by independent particles, moved to HSE06's gap, without excitons, local fields, phonons or spin–orbit coupling", "program": "dft", "known_error": "In our tests on three crystals of molecules or rare-gas atoms the refractive index was 6 to 9% too high, partly because their relaxed cells are denser than the measured ones."}, "notes": ["Local fields, which are strong in a molecule or a molecular ion, would lower the index most along its bonds, and can halve the birefringence, though they hardly changed a carbonate's.", "The onsets rest on HSE06's gap, which is too narrow in such crystals, and leave out excitons, which lower a real edge and so take back much of that error, or reverse it. In our two tests, that gap lay 0.3 and 0.4 eV above the measured edge of absorption.", "Coordinates of k are in the reciprocal axes of the conventional cell.", "The remaining notes are on the crystal's structure and ground state.", "In a crystal of molecules, the gap in r²SCAN+rVV10 was typically 35 to 45% narrower than by G₀W₀ in our tests."], "structure": {"cell": {"a": 3.891, "b": 8.457, "c": 14.895, "alpha": 90.47, "beta": 94.37, "gamma": 92.71}, "sites": [["C", "2i", 0.014, 0.3037, 0.258], ["C", "2i", -0.0111, 0.8462, 0.703], ["C", "2i", 0.0695, 0.6457, 0.8997], ["C", "2i", 0.1078, 0.5719, 0.6926], ["C", "2i", 0.1062, 0.8729, 0.6185], ["C", "2i", 0.2086, 0.8031, 0.9391], ["C", "2i", 0.2253, 0.5949, 0.6077], ["C", "2i", 0.2221, 0.7458, 0.572], ["H", "2i", 0.0039, 0.8811, 0.9524], ["H", "2i", 0.0915, 0.4165, 0.0539], ["H", "2i", 0.1054, 0.9902, 0.5901], ["H", "2i", 0.2774, 0.5711, 0.8831], ["H", "2i", 0.3145, 0.496, 0.5708], ["H", "2i", 0.396, 0.8622, 0.8986], ["O", "2i", 0.1594, 0.328, 0.1791], ["Br", "2i", 0.45, 0.7638, 0.0569], ["Cl", "2i", 0.0995, 0.3839, 0.7364], ["Cl", "2i", 0.1591, 0.9978, 0.2379], ["Cl", "2i", 0.36, 0.7752, 0.465]], "relaxed_in": "r²SCAN+rVV10", "starting_structure": "a measured one from the Crystallography Open Database"}, "values": {"refractive_index_at_long_wavelengths": 1.8, "electronic_permittivity": 3.23, "refractive_index_at_589_nm": 1.84, "refractive_index_at_589_nm_by_polarisation": {"at 23° from a": 1.62, "at 18° from b": 1.91, "at 17° from c": 1.97}, "birefringence_at_long_wavelengths": 0.305, "birefringence_at_589_nm": 0.341, "abbe_number": 26, "onset_of_direct_absorption_at_1_per_μm_eV": 4.78, "onset_above_band_gap_eV": 0.08, "onset_of_direct_absorption_at_10_per_μm_eV": 4.88, "direct_absorption_at_589_nm_per_μm": 0, "efficiency_of_an_ideal_solar_cell_0.5_μm_thick_by_direct_absorption_percent": 0.0}, "ground_state": {"method": "r²SCAN+rVV10", "program": "dft", "energy_above_hull_meV_per_atom": 247, "magnetic_order": "none"}, "notes_on_the_results": {"notes": ["Every transition is moved up by 0.82 eV, which makes the least direct gap 4.72 eV, as in HSE06. That is also its band gap, to within 0.02 eV.", "The transition across r²SCAN+rVV10's least direct gap, at the zone-boundary point k = (0.5, −0.5, 0), is forbidden or nearly so: its Kane energy 2|p|²/m is under 0.01 eV. The first transition at that point whose mean Kane energy is 1 eV or more lies 0.62 eV higher.", "Some polarisation reaches 1 per μm at 4.76 eV, and at 5.30 eV all of them do, a spread of 0.54 eV. The first polarisation lies at 36° from b and the last at 24° from a, 88° apart.", "Up to 12 eV, the mean ε₂, smoothed by 0.1 eV, has peaks of 6.8 at 5.4 eV, 1.1 at 6.9 eV, 3.4 at 9.5 eV and 4.0 at 11.5 eV.", "The remaining notes are on the crystal's structure and ground state.", "Its volume ends 8% smaller than in the measured structure from which it began. The calculation leaves out thermal and zero-point expansion."]}, "run_times": {"this_property": ["HSE06 single point with band energies (38 atoms, 12 k-points, bands at 4 k-points): 23 s on 16 vCPUs (AMD EPYC).", "r²SCAN+rVV10 single point with independent-particle optics (38 atoms, 42 k-points, 180 bands, k·p interpolation between the k-points): 34 s on 16 vCPUs (AMD EPYC).", "r²SCAN+rVV10 single point with independent-particle optics (38 atoms, 42 k-points, 1 k-point for the optics, 63 empty bands): 26 s on 16 vCPUs (AMD EPYC).", "Together these used 22 vCPU-minutes."]}}